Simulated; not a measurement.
{"formula": "CdCON2H4Cl2", "space_group": "P-1", "property": "refractive index and optical absorption", "method": {"name": "r²SCAN+rVV10 by independent particles, moved to HSE06's gap, without excitons, local fields, phonons or spin–orbit coupling", "program": "dft", "known_error": "In our tests on 54 crystals with direct gaps over 1.2 eV, it missed the refractive index measured below the gap by 3% on average, while Abbe numbers were about a quarter too high, and absorption near the edge was often only half the measured."}, "notes": ["Local fields would lower the index and the absorption most for light polarised perpendicular to its chains.", "The remaining notes are on the crystal's structure and ground state.", "The gap in r²SCAN+rVV10 is typically 20 to 30% too narrow, by our tests."], "values": {"refractive_index_at_long_wavelengths": 1.71, "electronic_permittivity": 2.93, "refractive_index_at_589_nm": 1.74, "refractive_index_at_589_nm_by_polarisation": {"at 34° from a": 1.67, "nearly perpendicular to the ac plane": 1.75, "at 39° from c": 1.78}, "birefringence_at_long_wavelengths": 0.109, "birefringence_at_589_nm": 0.114, "abbe_number": 45, "onset_of_direct_absorption_at_1_per_μm_eV": 5.88, "onset_above_band_gap_eV": 0.63, "onset_of_direct_absorption_at_10_per_μm_eV": 6.55, "direct_absorption_at_589_nm_per_μm": 0, "efficiency_of_an_ideal_solar_cell_0.5_μm_thick_by_direct_absorption_percent": 0.0}, "structure": {"cell": {"a": 3.739, "b": 8.072, "c": 9.648, "alpha": 76.63, "beta": 85.81, "gamma": 83.45}, "sites": [["Cd", "2i", 0.2633, 0.3823, 0.1828], ["C", "2i", 0.3221, 0.9713, 0.3135], ["O", "2i", 0.2145, 0.1228, 0.3245], ["N", "2i", 0.2288, 0.8386, 0.4151], ["N", "2i", 0.4802, 0.0613, 0.8011], ["H", "2i", 0.0828, 0.8579, 0.5041], ["H", "2i", 0.3343, 0.7182, 0.4134], ["H", "2i", 0.3727, 0.182, 0.801], ["H", "2i", 0.3698, 0.964, 0.8697], ["Cl", "2i", 0.19, 0.695, 0.9894], ["Cl", "2i", 0.2933, 0.5015, 0.6816]], "relaxed_in": "r²SCAN+rVV10", "starting_structure": "a measured one from the Crystallography Open Database"}, "ground_state": {"method": "r²SCAN+rVV10", "program": "dft", "energy_above_hull_meV_per_atom": 11, "magnetic_order": "none"}, "notes_on_the_results": {"notes": ["Every transition is moved up by 1.00 eV, which makes the least direct gap 5.37 eV, as in HSE06. The band gap in HSE06 is 5.26 eV, and without phonons nothing is absorbed between the two.", "The transition across r²SCAN+rVV10's least direct gap, at Γ, is forbidden or nearly so: its Kane energy 2|p|²/m is under 0.01 eV. The first transition at that point whose mean Kane energy is 1 eV or more lies 0.67 eV higher.", "Direct absorption that is under 1 per μm, but can still matter in a thick piece, begins at the least direct gap of 5.37 eV.", "Some polarisation reaches 1 per μm at 5.72 eV, and at 6.06 eV all of them do, a spread of 0.35 eV. The first polarisation lies at 39° from c and the last at 19° from b, 70° apart.", "Up to 12 eV, the mean ε₂, smoothed, has peaks of 4.3 at 7.9 eV, 4.1 at 8.5 eV and 3.2 at 9.2 eV.", "The onsets share the error of HSE06's gap. In our tests on crystals other than halides to which it gave 4 to 6 eV, HSE06 missed 14 measured band gaps by 0.4 eV on average, nearly always too narrow, and 28 edges of absorption by as much, either way."]}, "run_times": {"this_property": ["HSE06 single point with band energies (22 atoms, 20 k-points, bands at 7 k-points): 17 s on 16 vCPUs (AMD EPYC).", "r²SCAN+rVV10 single point with independent-particle optics, 2 runs (22 atoms, 72 k-points): 15 s (1 k-point for the optics, 37 empty bands) and 2.4 min (63 empty bands) on 16 vCPUs (AMD EPYC).", "Together these used 47 vCPU-minutes."]}}